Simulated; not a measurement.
{"subject": "A step of wet etching: the Si–N bond of Si(NH₂)₃–NHSiH₃, attacked in water by water, helped by acetic acid, with 3 further water molecules", "context": "The cluster is a free molecule that stands for one site of silicon nitride, with no lattice to hold it. The etchant is met in etchants and developers with acetic acid. Clusters and etchants are crossed systematically, so this needn't be a workable etch, and one step's rate isn't a film's etch rate.", "cluster_smiles": "N[Si:1](N)(N)[NH:2][SiH3]", "etchant_smiles": "[OH2:3].CC(O)=O", "numbered_atoms": "1 is the centre, 2 leaves it, and 3 or an atom like it attacks. Protons on N, O, S and halogens are free to move, so the names are of the starting forms.", "total_charge": 0, "method": {"search": "A learned potential (OrbMol-v2), with a correction for the solvent that we fitted to DFT, searched at random for the complexes, intermediates and saddles, with protons passing directly or by way of the other molecules. It kept only paths on which the named etchant breaks the named bond, though a water may bind the centre too, and which leave the cluster's other bonds whole. So an attack by another of the molecules, on another bond or on a capping group may be faster. Most of that search ran on a quicker network that we taught to copy the potential, which then refined the lowest. All structures are closed shells, so no path by way of radicals, or of the solid's own electrons and holes, was searched.", "structures_and_vibrations": "B3LYP-D4 in PySCF, in a C-PCM continuum of water with SMD's radii (but at least 2 Å for metals), then converged the lowest candidates, followed each saddle downhill to both its ends by relaxations in short steps, and gave the vibrations, by differences of its forces. Its basis is def2-SVP on H to F, and def2-TZVP on heavier atoms without the main groups' f functions, with diffuse functions on N, chalcogens and halogens. Every structure, vibration and energy here is from DFT or beyond. ", "energies": "Final energies are single points by PySCF, in the def2-TZVPD basis with density fitting, in SMD's continuum of water at 25 °C, with SMD18's radii for Br and I and at least 2 Å for each metal. Elements past Kr have def2's scalar-relativistic core potentials, and there is no other relativity, no spin–orbit coupling and no counterpoise correction. The second continuum is C-PCM, with 1.2 times the van der Waals radii (1.32 Å for H, and at least 2.4 Å for metals) and no surface tensions. The values in a vacuum are on the same structures. There most ions with two or more negative charges don't bind their last electrons, which only the basis holds in. CCSD(T) is a composite estimate of its basis limit in a vacuum, with ωB97M-V's solvation energy added: Hartree–Fock in quadruple zeta, MP2's correlation extrapolated from triple and quadruple zeta (both by PySCF), and Psi4's DLPNO-CCSD(T) less its local MP2 in triple zeta, with its normal cut-offs, but for a tight one on pairs and looser ones on triples. The bases are jun-cc-pV(n+d)Z for H, B to F and Al to Cl, cc-pwCVnZ for the d block, and aug-cc-pwCVnZ less its highest diffuse shell for the heavier p block, with core potentials from Cu on. The d block's outer cores and the heavier p block's d shells are correlated, and other cores are frozen. On 14 small reactions of ours, the local approximation was 0.014 eV (0.6% of their mean size) from canonical CCSD(T) on average, and at most 0.04 eV (3%), and bound every complex a little too weakly.", "charges_and_bond_orders": "Charges, Wiberg's bond orders (both in intrinsic atomic orbitals) and frontier levels are ωB97M-V's in SMD. Atoms are numbered by their lines in that point's own structure, and angles are in degrees.", "free_energies": "A free energy adds to each method's energy the zero-point and thermal terms of a rigid rotor and harmonic oscillator, with Grimme's free-rotor entropy for soft modes, at 1 mol/L. Each state is the lowest arrangement that was found for it, with no symmetry number or entropy of conformers, so values are for one bond. Changes of conformer and of hydrogen bonds, the moves of protons away from an intermediate's centre or within the reactants' and products' complexes, and a metal's uptake of water are all taken to be fast.", "barriers_and_rates": "The barrier is the largest rise in free energy along the path, from the separate reactants, their complex, or any intermediate that is reached before that rise's top. B3LYP-D4, with estimated thermal terms, judges which minima off the path are so reached. But where such a minimum seemed deep enough to raise the barrier, and its way in lay within about 30 kJ/mol of that top, ωB97M-V at 25 °C settles it for all methods. Every method's barrier is along the path that is lowest by ωB97M-V, which needn't be its own lowest. Rates are Eyring's, with no tunnelling or recrossing. The continuum is that of pure water at 25 °C at every temperature, which is a rough stand-in for a hot or concentrated bath, and its own entropy is counted in the energy. Bringing molecules together costs a gas's entropy here, so a barrier from the separate reactants probably grows too fast with temperature, by roughly 15 kJ/mol in 100 K, and these rates give no reliable activation energy."}, "known_errors": "These calculations missed their check against measurements, in every method. On 31 measured rates of molecules in water, ωB97M-V's barriers are 13 kJ/mol (17%) off on average, which is over a hundredfold in rate. It orders 49 of 53 clearly different pairs of molecules' rates rightly, but its differences are about as far off as the measured ones are large. Against 19 etch rates of Si, Ge and their compounds, each taken as one site's barrier, it's 27 kJ/mol (30%) off, and orders only 16 of 21 clear pairs rightly, so it doesn't predict selectivities. Its 22 activation energies are 30 kJ/mol (51%) too low on average. No molecule tested an oxidation, fluoride's attack on Si, or any bond of Si or Ge but Si–O, and nothing tested HfO₂, ZrO₂, a low-k film or any III–V compound but AlN. For Si–N bonds, ωB97M-V's barriers are 38 kJ/mol (40%) too low on average against six etch rates of silicon nitride, and they wrongly make it faster than silica in dilute HF. Water's own path also runs in such a bath, so a barrier above water's doesn't mean that this etchant slows the step. In our own tests, three new searches in place of the one, with an earlier and less thorough way of following them up, moved 102 barriers by 4 kJ/mol (6%) on average, 13 of them by over 10, and by at most 26. Converging and vibrating the structures again in a triple-zeta basis on every atom moved 21 smaller cases' barriers by 1.2 kJ/mol (1.4%) on average, and by at most 4. The forces leave out the grid's response. Adding it, on a finer grid, moved 34 structures' free energies by 0.3 kJ/mol on average (0.4% of a typical barrier), and by at most 3.", "separate_reactants": {"about": "The zero of every level is the cluster alone at 1 mol/L, and the etchant together with its waters at 1 mol/L, each in the continuum. The etchant's waters are arranged as in a further search, for forms with fewer hydrogen bonds, whose softer vibrations lower the free energy. ", "cluster": {"centre": "Si2", "centre's_charge": 1.74, "centre's_neighbours": [{"atoms": "Si2–N5", "group": "NH(Si), which leaves", "length_ang": 1.733, "bond_order": 0.74, "charge": -1.2, "hydrogen_bonds_accepted": 0}, {"atoms": "Si2–N1", "group": "NH₂", "length_ang": 1.723, "bond_order": 0.79, "charge": -1.05, "hydrogen_bonds_accepted": 0, "angle_from_the_leaving_atom": 103}, {"atoms": "Si2–N3", "group": "NH₂", "length_ang": 1.719, "bond_order": 0.81, "charge": -1.06, "hydrogen_bonds_accepted": 0, "angle_from_the_leaving_atom": 121}, {"atoms": "Si2–N4", "group": "NH₂", "length_ang": 1.72, "bond_order": 0.81, "charge": -1.05, "hydrogen_bonds_accepted": 0, "angle_from_the_leaving_atom": 104}], "highest_filled_eV": -9.282, "lowest_empty_eV": 0.824}, "etchant_with_its_waters": {"molecules": "C₂H₄O₂ + 4 H₂O", "highest_filled_eV": -10.804, "imaginary_modes_counted_as_real_per_cm": ["11i"]}}, "mechanism": "associative: the centre takes a new group, and the bond breaks afterwards", "lowest_path_found": [{"point": "the reactants' complex", "molecules": "Si₂H₁₁N₄⁺ + C₂H₃O₂⁻ + 4 H₂O", "free_energy_at_25_C_kJ_per_mol": {"ωB97M-V": 7.9, "PBE0-D3(BJ)": -3.0, "r²SCAN-D4": -0.4, "LC-ωPBE-D3(BJ)": 2.5, "ωB97M-V in C-PCM": 20.8}, "energy_without_thermal_terms_by_ωB97M-V_kJ_per_mol": -65.2, "centre": "Si2", "centre's_charge": 1.77, "centre's_neighbours": [{"atoms": "Si2–N5", "group": "NH(Si), which leaves", "length_ang": 1.698, "bond_order": 0.83, "charge": -1.18, "hydrogen_bonds_accepted": 0}, {"atoms": "Si2–N1", "group": "NH₃", "length_ang": 1.818, "bond_order": 0.58, "charge": -0.81, "hydrogen_bonds_accepted": 0, "angle_from_the_leaving_atom": 112}, {"atoms": "Si2–N3", "group": "NH₂", "length_ang": 1.699, "bond_order": 0.86, "charge": -1.04, "hydrogen_bonds_accepted": 0, "angle_from_the_leaving_atom": 108}, {"atoms": "Si2–N4", "group": "NH₂", "length_ang": 1.719, "bond_order": 0.81, "charge": -1.02, "hydrogen_bonds_accepted": 1, "angle_from_the_leaving_atom": 108}]}, {"point": "saddle 1", "what": "Between the two ends of its descents, Si2–O12 forms.", "unstable_mode_per_cm": "102i", "that_mode_mostly_changes": ["Si2–O12"], "free_energy_at_25_C_kJ_per_mol": {"ωB97M-V": 31.6, "PBE0-D3(BJ)": 26.6, "r²SCAN-D4": 25.2, "LC-ωPBE-D3(BJ)": 28.2, "ωB97M-V in C-PCM": 48.5}, "energy_without_thermal_terms_by_ωB97M-V_kJ_per_mol": -47.3, "centre": "Si2", "centre's_charge": 1.74, "centre's_neighbours": [{"atoms": "Si2–N5", "group": "NH(Si), which leaves", "length_ang": 1.713, "bond_order": 0.78, "charge": -1.2, "hydrogen_bonds_accepted": 0}, {"atoms": "Si2–N1", "group": "NH₂", "length_ang": 1.701, "bond_order": 0.85, "charge": -1.02, "hydrogen_bonds_accepted": 0, "angle_from_the_leaving_atom": 112}, {"atoms": "Si2–N3", "group": "NH₂", "length_ang": 1.721, "bond_order": 0.81, "charge": -1.01, "hydrogen_bonds_accepted": 1, "angle_from_the_leaving_atom": 118}, {"atoms": "Si2–N4", "group": "NH₃", "length_ang": 1.889, "bond_order": 0.51, "charge": -0.78, "hydrogen_bonds_accepted": 0, "angle_from_the_leaving_atom": 102}, {"atoms": "Si2–O12", "group": "OH₂", "length_ang": 2.41, "bond_order": 0.17, "charge": -0.76, "hydrogen_bonds_accepted": 0, "angle_from_the_leaving_atom": 86}], "other_imaginary_modes_counted_as_real_per_cm": ["26i"]}, {"point": "intermediate 1", "what": "an adduct", "molecules": "Si₂H₁₃N₄O⁺ + C₂H₃O₂⁻ + 3 H₂O", "free_energy_at_25_C_kJ_per_mol": {"ωB97M-V": 7.4, "PBE0-D3(BJ)": 0.0, "r²SCAN-D4": -6.7, "LC-ωPBE-D3(BJ)": 1.2, "ωB97M-V in C-PCM": 18.6}, "energy_without_thermal_terms_by_ωB97M-V_kJ_per_mol": -79.2, "centre": "Si2", "centre's_charge": 1.71, "centre's_neighbours": [{"atoms": "Si2–N5", "group": "NH(Si), which leaves", "length_ang": 1.753, "bond_order": 0.72, "charge": -1.17, "hydrogen_bonds_accepted": 1}, {"atoms": "Si2–N1", "group": "NH₃", "length_ang": 1.991, "bond_order": 0.43, "charge": -0.76, "hydrogen_bonds_accepted": 0, "angle_from_the_leaving_atom": 92}, {"atoms": "Si2–N3", "group": "NH₂", "length_ang": 1.752, "bond_order": 0.74, "charge": -1.0, "hydrogen_bonds_accepted": 1, "angle_from_the_leaving_atom": 119}, {"atoms": "Si2–N4", "group": "NH₂", "length_ang": 1.716, "bond_order": 0.83, "charge": -1.04, "hydrogen_bonds_accepted": 0, "angle_from_the_leaving_atom": 121}, {"atoms": "Si2–O12", "group": "OH₂", "length_ang": 1.864, "bond_order": 0.43, "charge": -0.73, "hydrogen_bonds_accepted": 0, "angle_from_the_leaving_atom": 89}], "imaginary_modes_counted_as_real_per_cm": ["15i"]}, {"point": "saddle 2", "what": "Between the two ends of its descents, H31 moves from O12 to O11.", "unstable_mode_per_cm": "724i", "that_mode_mostly_changes": ["O12–H31", "O11–H31"], "free_energy_at_25_C_kJ_per_mol": {"ωB97M-V": -0.2, "PBE0-D3(BJ)": -7.4, "r²SCAN-D4": -15.8, "LC-ωPBE-D3(BJ)": -6.4, "ωB97M-V in C-PCM": 9.0}, "energy_without_thermal_terms_by_ωB97M-V_kJ_per_mol": -78.2, "note": "By ωB97M-V, with the thermal terms, it lies under a neighbouring minimum, and so is no barrier from that side.", "centre": "Si2", "centre's_charge": 1.71, "centre's_neighbours": [{"atoms": "Si2–N5", "group": "NH(Si), which leaves", "length_ang": 1.759, "bond_order": 0.71, "charge": -1.17, "hydrogen_bonds_accepted": 1}, {"atoms": "Si2–N1", "group": "NH₃", "length_ang": 2.024, "bond_order": 0.41, "charge": -0.77, "hydrogen_bonds_accepted": 0, "angle_from_the_leaving_atom": 90}, {"atoms": "Si2–N3", "group": "NH₂", "length_ang": 1.757, "bond_order": 0.73, "charge": -1.0, "hydrogen_bonds_accepted": 1, "angle_from_the_leaving_atom": 119}, {"atoms": "Si2–N4", "group": "NH₂", "length_ang": 1.721, "bond_order": 0.82, "charge": -1.04, "hydrogen_bonds_accepted": 0, "angle_from_the_leaving_atom": 122}, {"atoms": "Si2–O12", "group": "OH₂", "length_ang": 1.81, "bond_order": 0.49, "charge": -0.79, "hydrogen_bonds_accepted": 0, "angle_from_the_leaving_atom": 90}], "other_changing_bonds": [{"atoms": "O11–H31", "length_ang": 1.211, "bond_order": 0.42}, {"atoms": "O12–H31", "length_ang": 1.209, "bond_order": 0.41}], "other_imaginary_modes_counted_as_real_per_cm": ["8i"]}, {"point": "intermediate 2", "what": "an adduct", "molecules": "Si₂H₁₂N₄O + C₂H₄O₂ + 3 H₂O", "free_energy_at_25_C_kJ_per_mol": {"ωB97M-V": -0.1, "PBE0-D3(BJ)": -3.0, "r²SCAN-D4": -10.0, "LC-ωPBE-D3(BJ)": -3.3, "ωB97M-V in C-PCM": 8.8}, "energy_without_thermal_terms_by_ωB97M-V_kJ_per_mol": -87.0, "centre": "Si2", "centre's_charge": 1.71, "centre's_neighbours": [{"atoms": "Si2–N5", "group": "NH(Si), which leaves", "length_ang": 1.764, "bond_order": 0.7, "charge": -1.16, "hydrogen_bonds_accepted": 1}, {"atoms": "Si2–N1", "group": "NH₃", "length_ang": 2.065, "bond_order": 0.38, "charge": -0.77, "hydrogen_bonds_accepted": 0, "angle_from_the_leaving_atom": 88}, {"atoms": "Si2–N3", "group": "NH₂", "length_ang": 1.763, "bond_order": 0.72, "charge": -1.0, "hydrogen_bonds_accepted": 1, "angle_from_the_leaving_atom": 119}, {"atoms": "Si2–N4", "group": "NH₂", "length_ang": 1.727, "bond_order": 0.81, "charge": -1.04, "hydrogen_bonds_accepted": 0, "angle_from_the_leaving_atom": 120}, {"atoms": "Si2–O12", "group": "OH", "length_ang": 1.762, "bond_order": 0.55, "charge": -0.86, "hydrogen_bonds_accepted": 1, "angle_from_the_leaving_atom": 91}]}, {"point": "saddle 3", "what": "Between the two ends of its descents, H21 moves from O10 to N5.", "unstable_mode_per_cm": "830i", "that_mode_mostly_changes": ["N5–H21", "O10–H21"], "free_energy_at_25_C_kJ_per_mol": {"ωB97M-V": 17.5, "PBE0-D3(BJ)": 8.1, "r²SCAN-D4": 2.3, "LC-ωPBE-D3(BJ)": 10.8, "ωB97M-V in C-PCM": 28.0}, "energy_without_thermal_terms_by_ωB97M-V_kJ_per_mol": -58.9, "centre": "Si2", "centre's_charge": 1.72, "centre's_neighbours": [{"atoms": "Si2–N5", "group": "NH(Si), which leaves", "length_ang": 1.822, "bond_order": 0.6, "charge": -1.1, "hydrogen_bonds_accepted": 1}, {"atoms": "Si2–N1", "group": "NH₃", "length_ang": 2.044, "bond_order": 0.39, "charge": -0.78, "hydrogen_bonds_accepted": 0, "angle_from_the_leaving_atom": 86}, {"atoms": "Si2–N3", "group": "NH₂", "length_ang": 1.725, "bond_order": 0.81, "charge": -1.03, "hydrogen_bonds_accepted": 0, "angle_from_the_leaving_atom": 115}, {"atoms": "Si2–N4", "group": "NH₂", "length_ang": 1.753, "bond_order": 0.75, "charge": -0.99, "hydrogen_bonds_accepted": 1, "angle_from_the_leaving_atom": 115}, {"atoms": "Si2–O12", "group": "OH", "length_ang": 1.74, "bond_order": 0.6, "charge": -0.96, "hydrogen_bonds_accepted": 0, "angle_from_the_leaving_atom": 95}], "other_changing_bonds": [{"atoms": "N5–H21", "length_ang": 1.386, "bond_order": 0.34}, {"atoms": "O10–H21", "length_ang": 1.157, "bond_order": 0.49}]}, {"point": "intermediate 3", "what": "an adduct", "molecules": "Si₂H₁₃N₄O⁺ + C₂H₃O₂⁻ + 3 H₂O", "free_energy_at_25_C_kJ_per_mol": {"ωB97M-V": -20.5, "PBE0-D3(BJ)": -26.0, "r²SCAN-D4": -32.7, "LC-ωPBE-D3(BJ)": -25.0, "ωB97M-V in C-PCM": -10.0}, "energy_without_thermal_terms_by_ωB97M-V_kJ_per_mol": -114.2, "centre": "Si2", "centre's_charge": 1.72, "centre's_neighbours": [{"atoms": "Si2–N5", "group": "NH₂(Si), which leaves", "length_ang": 1.989, "bond_order": 0.43, "charge": -0.94, "hydrogen_bonds_accepted": 0}, {"atoms": "Si2–N1", "group": "NH₂", "length_ang": 1.718, "bond_order": 0.83, "charge": -1.04, "hydrogen_bonds_accepted": 0, "angle_from_the_leaving_atom": 90}, {"atoms": "Si2–N3", "group": "NH₂", "length_ang": 1.751, "bond_order": 0.74, "charge": -1.01, "hydrogen_bonds_accepted": 1, "angle_from_the_leaving_atom": 91}, {"atoms": "Si2–N4", "group": "NH₃", "length_ang": 1.966, "bond_order": 0.46, "charge": -0.77, "hydrogen_bonds_accepted": 0, "angle_from_the_leaving_atom": 178}, {"atoms": "Si2–O12", "group": "OH", "length_ang": 1.669, "bond_order": 0.7, "charge": -0.91, "hydrogen_bonds_accepted": 1, "angle_from_the_leaving_atom": 86}], "imaginary_modes_counted_as_real_per_cm": ["15i"]}, {"point": "saddle 4", "what": "Between the two ends of its descents, Si2–N5 breaks.", "unstable_mode_per_cm": "62i", "that_mode_mostly_changes": ["Si2–N5"], "free_energy_at_25_C_kJ_per_mol": {"ωB97M-V": 2.3, "PBE0-D3(BJ)": -3.3, "r²SCAN-D4": -9.1, "LC-ωPBE-D3(BJ)": 0.9, "ωB97M-V in C-PCM": 13.4}, "energy_without_thermal_terms_by_ωB97M-V_kJ_per_mol": -74.8, "centre": "Si2", "centre's_charge": 1.8, "centre's_neighbours": [{"atoms": "Si2–N5", "group": "NH₂(Si), which leaves", "length_ang": 2.839, "bond_order": 0.09, "charge": -1.01, "hydrogen_bonds_accepted": 0}, {"atoms": "Si2–N1", "group": "NH₂", "length_ang": 1.699, "bond_order": 0.86, "charge": -1.04, "hydrogen_bonds_accepted": 0, "angle_from_the_leaving_atom": 82}, {"atoms": "Si2–N3", "group": "NH₂", "length_ang": 1.723, "bond_order": 0.8, "charge": -1.0, "hydrogen_bonds_accepted": 1, "angle_from_the_leaving_atom": 79}, {"atoms": "Si2–N4", "group": "NH₃", "length_ang": 1.857, "bond_order": 0.55, "charge": -0.79, "hydrogen_bonds_accepted": 0, "angle_from_the_leaving_atom": 179}, {"atoms": "Si2–O12", "group": "OH", "length_ang": 1.626, "bond_order": 0.78, "charge": -0.91, "hydrogen_bonds_accepted": 1, "angle_from_the_leaving_atom": 79}]}, {"point": "the products' complex", "molecules": "SiH₁₂N₃O₃⁺ + C₂H₃O₂⁻ + SiH₅N + H₂O", "free_energy_at_25_C_kJ_per_mol": {"ωB97M-V": -96.1, "PBE0-D3(BJ)": -93.1, "r²SCAN-D4": -106.0, "LC-ωPBE-D3(BJ)": -99.1, "ωB97M-V in C-PCM": -83.2}, "energy_without_thermal_terms_by_ωB97M-V_kJ_per_mol": -183.5, "centre": "Si2", "centre's_charge": 1.78, "centre's_neighbours": [{"atoms": "Si2–N5", "group": "NH₂(Si), which leaves", "length_ang": 3.79, "bond_order": 0, "charge": -1.03, "hydrogen_bonds_accepted": 1}, {"atoms": "Si2–N1", "group": "NH₃", "length_ang": 1.988, "bond_order": 0.43, "charge": -0.75, "hydrogen_bonds_accepted": 0}, {"atoms": "Si2–N3", "group": "NH₃", "length_ang": 1.968, "bond_order": 0.44, "charge": -0.76, "hydrogen_bonds_accepted": 0}, {"atoms": "Si2–N4", "group": "NH₃", "length_ang": 1.99, "bond_order": 0.42, "charge": -0.76, "hydrogen_bonds_accepted": 0}, {"atoms": "Si2–O12", "group": "OH", "length_ang": 1.738, "bond_order": 0.61, "charge": -0.98, "hydrogen_bonds_accepted": 0}, {"atoms": "Si2–O13", "group": "OH", "length_ang": 1.726, "bond_order": 0.62, "charge": -0.97, "hydrogen_bonds_accepted": 0}, {"atoms": "Si2–O14", "group": "OH", "length_ang": 1.725, "bond_order": 0.62, "charge": -0.94, "hydrogen_bonds_accepted": 1}], "imaginary_modes_counted_as_real_per_cm": ["16i"]}], "barrier": {"at_25_C_kJ_per_mol": {"ωB97M-V": 31.6, "PBE0-D3(BJ)": 29.7, "r²SCAN-D4": 25.6, "LC-ωPBE-D3(BJ)": 28.2, "ωB97M-V in C-PCM": 48.5}, "range_over_the_methods_kJ_per_mol": 22.9, "that_range_as_percent_of_ωB97M-V's_barrier": 72, "by_ωB97M-V_it_runs": "from the separate reactants to saddle 1", "its_parts_by_ωB97M-V_kJ_per_mol": {"energy_in_a_vacuum": 50.5, "the_continuum": -97.7, "zero_point_energy": 18.4, "thermal_enthalpy": -4.6, "minus_T_times_entropy": 65.0}, "the_same_rise_by_the_structures'_B3LYP-D4_kJ_per_mol": 28.5}, "rates": [{"celsius": 25, "barrier_by_ωB97M-V_kJ_per_mol": 31.6, "log10_of_the_rate_per_second_with_1_mol_per_L_of_etchant": {"ωB97M-V": 7.3, "PBE0-D3(BJ)": 7.6, "r²SCAN-D4": 8.3, "LC-ωPBE-D3(BJ)": 7.9, "ωB97M-V in C-PCM": 4.3}, "log10_of_the_dilute_rate_constant_from_the_separate_reactants_by_ωB97M-V_L_per_mol_s": 7.3}, {"celsius": 80, "barrier_by_ωB97M-V_kJ_per_mol": 43.8, "log10_of_the_rate_per_second_with_1_mol_per_L_of_etchant": {"ωB97M-V": 6.4, "PBE0-D3(BJ)": 7.1, "r²SCAN-D4": 7.3, "LC-ωPBE-D3(BJ)": 6.9, "ωB97M-V in C-PCM": 3.9}}], "net_reaction": {"about": "That bond's reaction with the neutral reagent, between separate molecules in the continuum with no explicit water, each at 1 mol/L but for water, which is pure. Against eight measured equilibria, ωB97M-V's net reactions are 28 kJ/mol (109%) too favourable for the four in which HF replaces a borate's OH, and 6 (47%) off on average for the rest.", "smiles": "N[Si](N)(N)N[SiH3] + O >> N[SiH3] + N[Si](N)(N)O", "free_energy_at_25_C_kJ_per_mol": {"ωB97M-V": -40.0, "PBE0-D3(BJ)": -36.6, "r²SCAN-D4": -42.0, "LC-ωPBE-D3(BJ)": -35.9, "CCSD(T)": -38.2, "ωB97M-V in C-PCM": -43.5}, "energy_without_thermal_terms_by_ωB97M-V_kJ_per_mol": -24.2}, "other_saddles_or_held_points": {"about": "These are the structures' own B3LYP-D4 energies, with no thermal terms, above the reactants' complex. None is on the paths above.", "list": [{"between": ["an adduct", "an adduct"], "is_a_saddle": true, "energy_kJ_per_mol": 3.1, "changing_bonds_ang": ["N–H 1.34", "O–H 1.19"]}, {"between": ["an adduct", "an adduct"], "is_a_saddle": true, "energy_kJ_per_mol": 4.4, "changing_bonds_ang": ["O–H 1.17", "O–H 1.26", "O–H 1.26", "O–H 1.16"]}, {"between": ["the products' complex", "an adduct"], "is_a_saddle": true, "energy_kJ_per_mol": 10.8, "changing_bonds_ang": ["Si–N 2.43"]}, {"between": ["an adduct", "an adduct"], "is_a_saddle": true, "energy_kJ_per_mol": 14.5, "changing_bonds_ang": ["N–H 1.32", "O–H 1.20"]}, {"between": ["an adduct", "an adduct"], "is_a_saddle": true, "energy_kJ_per_mol": 21.2, "changing_bonds_ang": ["Si–O 1.86", "O–H 1.16", "O–H 1.27"]}, {"between": ["intermediate 2", "an adduct"], "is_a_saddle": true, "energy_kJ_per_mol": 36.0, "changing_bonds_ang": ["N–H 1.24", "O–H 1.67", "O–H 1.28"]}, {"between": ["the reactants' complex", "intermediate 2"], "is_a_saddle": true, "energy_kJ_per_mol": 47.7, "changing_bonds_ang": ["Si–O 1.98", "O–H 1.19", "O–H 1.23"]}]}, "starts_in_the_search": 9305, "series": ["Si–NHSiH₃, with NH₂ or OH on the centre, in which what changes is the number of OH groups on the centre", "Si–NHSiH₃, with NH₂ or F on the centre, in which what changes is the number of F groups on the centre", "Si–NHSiH₃, with NH₂ or H on the centre, in which what changes is the number of H groups on the centre", "Si–NHSiH₃, with NH₂ or CH₃ on the centre, in which what changes is the number of CH₃ groups on the centre", "Si–NHSiH₃, with NH₂ or SiH₃ on the centre, in which what changes is the number of SiH₃ groups on the centre", "Si–NHSiH₃, with NH₂ or OSiH₃ on the centre, in which what changes is the number of OSiH₃ groups on the centre", "Si(NH₂)–NHSiH₃, with NH₂ or NHSiH₃ on the centre, in which what changes is the number of NHSiH₃ groups on the centre", "Si(NH₂)₃ bound to N, in which what changes is the group that leaves", "Si(NH₂)₃ bound to SiH₃ through a bridge, in which what changes is the bridge", "Si(NH₂)₃–NHSiH₃ with each etchant"], "structures_ang": {"the separate cluster": ["N -0.501 1.489 0.628", "Si 0.413 0.029 0.599", "N 2.025 0.571 0.354", "N 0.536 -1.035 1.945", "N -0.399 -0.903 -0.616", "Si -1.293 -0.331 -1.976", "H -0.137 2.301 1.121", "H -1.515 1.454 0.710", "H 2.795 -0.093 0.399", "H 2.219 1.297 -0.332", "H -0.263 -1.604 2.216", "H 1.068 -0.753 2.766", "H -0.229 -1.908 -0.598", "H -1.598 -1.494 -2.849", "H -0.539 0.672 -2.774", "H -2.581 0.309 -1.592"], "the reactants' complex": ["N -0.326 -1.028 -0.773", "Si -1.499 -0.383 0.456", "N -2.412 -1.760 0.851", "N -2.125 0.995 -0.360", "N -0.721 0.164 1.863", "Si -0.314 -0.716 3.306", "O -1.495 -0.749 -3.344", "C 2.741 1.714 1.380", "C 2.464 0.453 0.583", "O 1.933 0.590 -0.567", "O 2.738 -0.667 1.093", "O 1.498 -2.967 0.352", "O 0.161 2.514 -1.292", "O -0.337 1.686 -3.847", "H -0.728 -1.077 -1.737", "H 0.064 -1.951 -0.507", "H -2.637 -2.460 0.147", "H -3.149 -1.706 1.553", "H -2.556 0.847 -1.274", "H -2.718 1.621 0.187", "H -0.379 1.126 1.838", "H 0.289 -2.032 2.985", "H -1.505 -0.966 4.159", "H 0.654 0.107 4.070", "H -1.247 -1.371 -4.044", "H -1.066 0.109 -3.594", "H 3.403 1.519 2.234", "H 1.779 2.096 1.759", "H 3.171 2.493 0.735", "H 0.520 -0.407 -0.824", "H 1.981 -2.133 0.598", "H 1.169 -3.314 1.195", "H 0.892 1.914 -0.997", "H -0.647 2.089 -0.918", "H 0.504 1.626 -4.324", "H -0.099 2.024 -2.943"], "saddle 1": ["N -0.912 0.508 0.121", "Si 0.510 1.427 -0.034", "N 2.106 0.784 -0.010", "N 0.410 1.592 -1.913", "N 0.298 3.051 0.469", "Si -1.203 3.837 0.816", "O 0.634 -0.994 -3.125", "C -1.675 -3.111 -1.003", "C -1.321 -2.916 0.462", "O -0.080 -2.949 0.773", "O -2.237 -2.703 1.292", "O 0.741 0.928 2.313", "O 0.763 -1.686 2.943", "O 1.816 -1.957 -0.881", "H -1.287 0.001 -0.677", "H -1.155 0.048 0.992", "H 2.599 0.773 0.881", "H 2.745 1.071 -0.752", "H 1.154 2.191 -2.288", "H -0.473 2.027 -2.203", "H 1.141 3.565 0.724", "H -2.152 3.687 -0.316", "H -1.876 3.303 2.032", "H -0.923 5.278 1.035", "H 1.039 -1.436 -2.331", "H -0.240 -1.402 -3.220", "H -1.637 -2.125 -1.497", "H -2.693 -3.508 -1.118", "H -0.951 -3.765 -1.508", "H 0.473 0.674 -2.412", "H 0.038 1.355 2.824", "H 0.712 -0.035 2.569", "H 0.390 -2.200 2.166", "H 0.177 -1.891 3.687", "H 1.116 -2.365 -0.308", "H 1.952 -1.054 -0.503"], "intermediate 1": ["N 0.616 3.040 1.228", "Si 0.500 1.450 0.034", "N -0.927 0.928 0.905", "N 0.338 2.500 -1.315", "N 2.070 0.879 0.566", "Si 3.258 0.115 -0.448", "O -1.814 -0.245 -2.489", "C -1.309 -4.104 0.654", "C -1.077 -2.893 -0.226", "O -1.944 -2.559 -1.070", "O 0.025 -2.267 -0.048", "O 0.380 -0.013 -1.114", "O -3.094 1.541 -0.775", "O 1.338 -1.495 2.256", "H -0.235 3.612 1.192", "H 1.393 3.659 0.974", "H -1.091 1.299 1.840", "H -1.097 -0.076 0.929", "H 0.420 3.510 -1.265", "H 0.362 2.167 -2.273", "H 2.502 1.415 1.318", "H 4.570 0.262 0.233", "H 3.355 0.735 -1.795", "H 2.993 -1.332 -0.638", "H -2.383 0.379 -1.980", "H -1.913 -1.114 -2.016", "H -2.259 -4.601 0.419", "H -1.310 -3.789 1.710", "H -0.478 -4.815 0.529", "H 0.754 2.791 2.213", "H 0.263 -0.956 -0.677", "H -0.403 0.015 -1.758", "H -2.363 1.378 -0.112", "H -3.891 1.173 -0.365", "H 0.839 -1.934 1.531", "H 1.610 -0.654 1.833"], "saddle 2": ["N 0.632 3.042 1.202", "Si 0.482 1.411 0.013", "N -0.953 0.961 0.921", "N 0.331 2.479 -1.328", "N 2.054 0.858 0.575", "Si 3.212 0.038 -0.428", "O -1.896 -0.197 -2.537", "C -1.201 -4.134 0.570", "C -1.052 -2.870 -0.241", "O -1.931 -2.509 -1.044", "O 0.043 -2.210 -0.029", "O 0.353 -0.042 -1.059", "O -3.096 1.601 -0.763", "O 1.329 -1.405 2.355", "H -0.210 3.626 1.164", "H 1.417 3.644 0.934", "H -1.101 1.360 1.846", "H -1.147 -0.039 0.973", "H 0.418 3.489 -1.278", "H 0.348 2.147 -2.287", "H 2.507 1.436 1.283", "H 4.539 0.193 0.226", "H 3.305 0.603 -1.800", "H 2.932 -1.412 -0.557", "H -2.421 0.439 -1.997", "H -1.971 -1.051 -2.048", "H -2.121 -4.669 0.306", "H -1.218 -3.874 1.641", "H -0.328 -4.783 0.406", "H 0.773 2.804 2.189", "H 0.181 -1.133 -0.566", "H -0.383 0.012 -1.725", "H -2.366 1.423 -0.101", "H -3.898 1.242 -0.356", "H 0.840 -1.888 1.658", "H 1.597 -0.588 1.880"], "intermediate 2": ["N 0.635 3.026 1.216", "Si 0.492 1.389 -0.036", "N -0.955 0.956 0.872", "N 0.383 2.526 -1.331", "N 2.066 0.863 0.562", "Si 3.219 0.014 -0.422", "O -1.963 -0.189 -2.561", "C -1.185 -4.193 0.556", "C -1.060 -2.902 -0.202", "O -1.959 -2.448 -0.911", "O 0.101 -2.304 -0.036", "O 0.402 -0.019 -1.091", "O -3.053 1.696 -0.803", "O 1.335 -1.292 2.414", "H -0.211 3.604 1.192", "H 1.414 3.639 0.959", "H -1.099 1.343 1.803", "H -1.159 -0.042 0.908", "H 0.226 3.522 -1.220", "H 0.207 2.222 -2.284", "H 2.522 1.466 1.246", "H 4.543 0.166 0.239", "H 3.338 0.553 -1.803", "H 2.931 -1.436 -0.527", "H -2.439 0.483 -2.020", "H -2.013 -1.008 -2.020", "H -2.160 -4.660 0.371", "H -1.059 -3.995 1.632", "H -0.376 -4.875 0.252", "H 0.779 2.766 2.197", "H 0.186 -1.375 -0.507", "H -0.330 0.021 -1.745", "H -2.334 1.474 -0.138", "H -3.875 1.380 -0.400", "H 0.864 -1.856 1.776", "H 1.588 -0.516 1.862"], "saddle 3": ["N -0.103 0.744 -2.307", "Si -1.374 1.180 -0.767", "N -1.611 2.707 -1.533", "N -2.145 -0.358 -1.110", "N 0.090 1.076 0.312", "Si 1.130 2.496 0.426", "O 0.255 -1.811 2.594", "C 2.672 -2.962 -0.228", "C 1.776 -1.807 -0.596", "O 1.698 -0.872 0.311", "O 1.157 -1.770 -1.667", "O -2.500 1.471 0.527", "O -1.484 -2.487 0.581", "O -0.531 0.718 3.341", "H -0.594 0.697 -3.204", "H 0.356 -0.171 -2.157", "H -1.203 2.999 -2.415", "H -2.317 3.358 -1.204", "H -2.043 -0.773 -2.034", "H -1.652 -1.708 -0.025", "H 0.931 -0.016 0.175", "H 2.244 2.173 1.351", "H 1.679 2.798 -0.916", "H 0.406 3.679 0.948", "H -0.250 0.895 1.270", "H -0.426 -2.072 1.923", "H 2.816 -3.635 -1.081", "H 3.641 -2.590 0.134", "H 2.203 -3.517 0.601", "H 0.645 1.432 -2.428", "H -3.126 -0.403 -0.839", "H 0.999 -1.534 2.027", "H -2.327 2.270 1.043", "H -1.001 -3.124 0.033", "H -0.249 -0.211 3.152", "H 0.239 1.127 3.762"], "intermediate 3": ["N 1.287 0.749 -2.683", "Si 0.370 0.087 -1.390", "N -0.397 -1.486 -1.448", "N 1.992 -0.742 -0.651", "N -1.272 0.968 -2.085", "Si -1.463 2.721 -1.712", "O -0.856 -2.257 1.256", "C 2.404 -0.412 4.127", "C 1.837 -0.375 2.719", "O 1.661 -1.484 2.125", "O 1.583 0.748 2.193", "O 0.123 0.963 0.008", "O -3.653 -0.077 -0.756", "O -2.121 0.194 1.494", "H 2.274 0.557 -2.823", "H 0.890 1.243 -3.476", "H -1.265 -1.581 -1.973", "H 0.199 -2.279 -1.682", "H 2.751 -0.060 -0.550", "H 2.363 -1.495 -1.238", "H -1.344 0.802 -3.096", "H -2.087 2.841 -0.382", "H -2.364 3.286 -2.744", "H -0.151 3.390 -1.780", "H 0.025 -2.012 1.623", "H -0.764 -2.030 0.293", "H 1.826 -1.117 4.744", "H 3.439 -0.789 4.084", "H 2.402 0.581 4.595", "H 0.732 0.846 0.796", "H 1.836 -1.134 0.300", "H -2.105 0.489 -1.682", "H -3.183 -0.018 0.116", "H -3.802 -1.024 -0.895", "H -1.774 -0.727 1.572", "H -1.392 0.634 1.000"], "saddle 4": ["N -1.303 -2.108 -0.802", "Si -0.331 -0.721 -0.933", "N -0.004 0.097 -2.414", "N 1.334 -1.491 -0.640", "N -2.850 0.491 -1.433", "Si -2.813 2.221 -1.627", "O 1.314 2.402 0.540", "C 0.828 -2.136 4.295", "C 0.722 -1.502 2.923", "O -0.295 -0.795 2.657", "O 1.666 -1.716 2.101", "O -0.458 0.292 0.333", "O 3.243 0.591 1.473", "O 1.266 2.636 -2.239", "H -0.988 -2.986 -1.212", "H -2.316 -2.043 -0.830", "H -0.810 0.312 -2.999", "H 0.707 -0.344 -3.001", "H 1.471 -2.396 -1.105", "H 1.466 -1.638 0.398", "H -3.299 -0.025 -2.192", "H -2.130 2.514 -2.910", "H -2.054 2.804 -0.498", "H -4.156 2.865 -1.665", "H 0.619 1.706 0.529", "H 1.404 2.620 -0.416", "H 0.831 -3.232 4.184", "H 1.786 -1.854 4.758", "H -0.002 -1.839 4.949", "H -0.400 -0.141 1.258", "H 2.108 -0.886 -0.940", "H -3.255 0.166 -0.553", "H 2.693 -0.184 1.707", "H 2.602 1.252 1.124", "H 0.620 3.299 -2.525", "H 0.783 1.770 -2.295"], "the products' complex": ["N 2.588 1.561 -1.602", "Si 0.842 1.042 -0.807", "N 1.319 -0.856 -1.010", "N 0.524 2.993 -0.577", "N -2.372 -0.124 -2.442", "Si -2.371 -1.765 -2.979", "O -0.935 1.012 4.535", "C -0.259 -2.375 3.663", "C 0.030 -1.640 2.366", "O -0.136 -0.372 2.368", "O 0.412 -2.285 1.357", "O 1.682 1.054 0.714", "O 0.271 1.138 -2.433", "O -0.711 0.649 -0.165", "H 3.286 1.790 -0.889", "H 2.992 0.820 -2.183", "H 2.324 -1.041 -1.067", "H 0.895 -1.278 -1.840", "H 1.315 3.501 -0.171", "H -0.260 3.120 0.068", "H -2.083 0.064 -1.473", "H -1.041 -2.344 -2.663", "H -2.595 -1.784 -4.446", "H -3.402 -2.647 -2.358", "H 1.176 0.589 1.409", "H -0.645 0.457 3.762", "H -0.090 -3.455 3.567", "H 0.383 -1.972 4.463", "H -1.302 -2.191 3.964", "H 2.505 2.373 -2.221", "H 0.268 3.464 -1.449", "H 0.974 -1.384 -0.184", "H -0.663 0.288 0.745", "H -3.165 0.465 -2.695", "H -0.622 0.757 -2.561", "H -1.134 0.373 5.234"]}, "run_times": ["search by a learned potential (OrbMol-v2) plus a model of solvation (36 atoms): 748 s on 32 vCPUs (AMD EPYC).", "convergence of saddles, with the descents to their ends, by B3LYP-D4 in C-PCM water, in PySCF, 11 runs (36 atoms): 521 to 2,439 s each on 16 vCPUs (AMD EPYC, Intel Xeon).", "relaxation of the lowest candidates by B3LYP-D4 in C-PCM water, in PySCF, 5 runs (36 atoms): 535 to 994 s each on 16 vCPUs (AMD EPYC).", "vibrations by B3LYP-D4 in C-PCM water, in PySCF, 9 runs (36 atoms): 1,014 to 1,869 s each on 32 vCPUs (AMD EPYC, Intel Xeon).", "def2-TZVPD single points in PySCF, in four functionals in SMD water, and in ωB97M-V also in C-PCM and a vacuum, 13 runs (36 atoms): 820 to 1,314 s each on 8 vCPUs (AMD EPYC, Intel Xeon).", "search by a learned potential (OrbMol-v2) plus a model of solvation, 3 runs (12 to 20 atoms): 99 to 767 s each on 16 vCPUs (AMD EPYC).", "relaxation of the lowest candidates by B3LYP-D4 in C-PCM water, in PySCF, 5 runs (3 to 20 atoms): 17 to 275 s each on 4 vCPUs (AMD EPYC, Intel Xeon).", "vibrations by B3LYP-D4 in C-PCM water, in PySCF, 2 runs (16 to 20 atoms): 174 to 231 s each on 16 vCPUs (AMD EPYC, Intel Xeon).", "search by a learned potential (OrbMol-v2) plus a model of solvation, 2 runs (3 to 7 atoms): 10 to 22 s each on 4 vCPUs (AMD EPYC).", "vibrations by B3LYP-D4 in C-PCM water, in PySCF, 3 runs (3 to 12 atoms): 7 to 191 s each on 4 vCPUs (AMD EPYC).", "def2-TZVPD single points in PySCF, in four functionals in SMD water, and in ωB97M-V also in C-PCM and a vacuum, 5 runs (3 to 20 atoms): 18 to 510 s each on 4 vCPUs (AMD EPYC)."]}